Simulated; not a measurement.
{"title": "Cl* + H* → HCl(g), at two neighbouring atoms of a step's edge (Si–Cl and Si–H) on otherwise H-covered Si(001)-2×1 with unrebonded SB steps", "sort": "recombinative desorption", "process": "epitaxy on Si from the vapour, or its doping, pretreatment or contamination", "equation": "Cl* + H* → HCl(g)", "surface": "H-covered Si(001)-2×1 with unrebonded SB steps: a strip of the top layer, three dimers long, that repeats every eight surface spacings. The steps cross its dimer rows, and each atom of their edges keeps a dangling bond. Each dangling bond bears H, except at the reacting site. The site is two neighbouring atoms of a step's edge (Si and Si), of which the first bears Cl and the second H. In the equation, * marks a group on the surface.", "series": [{"series": "recombinative desorption, as the face changes (reaction: Cl* + H* → HCl(g); crystal: Si; cover of the other sites: H)", "what_changes": "the face", "here": "(001)-2×1 with unrebonded SB steps, at two neighbouring atoms of a step's edge (Si–Cl and Si–H)"}, {"series": "recombinative desorption, as the reaction changes (crystal: Si; face: (001)-2×1 with unrebonded SB steps; cover of the other sites: H; site: two neighbouring atoms of a step's edge)", "what_changes": "the reaction", "here": "Cl* + H* → HCl(g), at two neighbouring atoms of a step's edge (Si–Cl and Si–H)"}, {"series": "recombinative desorption, as the site's atoms change (reaction: Cl* + H* → HCl(g); crystal: Si; face: (001)-2×1 with unrebonded SB steps; cover of the other sites: H; site: two neighbouring atoms of a step's edge)", "what_changes": "the site's atoms", "here": "at two neighbouring atoms of a step's edge (Si–Cl and Si–H)"}], "method": {"slab": "The slab has 7 atomic layers, and was built at the bulk's r²SCAN+rVV10 lattice constants. Its lowest two layers are held, as is the underside's ending of H. The top's reconstruction and cover were chosen, and weren't tested against others. For this record DFT relaxed all but the 128 held atoms of the slab's 304 (Si₂₀₄H₉₉Cl), in a periodic cell of 15.37 by 30.75 Å at 90° (4.73 nm²) that is 22.5 Å high.", "dft": "Plane-wave PAW DFT in our DFT code, with a cutoff of 510 eV (around which the plane waves fade out), the single k-point (0.25, 0.25), Gaussian smearing of 0.02 eV and a dipole correction. Each gas is one molecule in a box, at the same cutoff. Structures were converged on r²SCAN+rVV10's own forces, to 0.03 eV/Å unless a doubt says otherwise, by our optimiser, in which a learned potential only chooses the next point. Each energy is then a single point with a search for lower electronic states, magnetic ones included. The values in HSE06-D3(BJ), rev-vdW-DF2 and RPBE are such single points on r²SCAN+rVV10's structures, and not those methods' own minima or saddles. RPBE has no dispersion term, so can put a state that dispersion binds, as it does a large adsorbed molecule, far too high.", "search": "Paths were searched with the potential PET-MAD (PET-MAD-S 1.6, learned from r²SCAN without spin), with D3(BJ) added. From 1 choice of reacting atoms it relaxed 283 poses with the bonds half made, tried to climb from 1 of them to saddles, and drove the bonds from 30 other starts, and found 22 paths, repeats included. 2 of the lowest paths were then tried in DFT. A path, or another reaction altogether, may exist.", "zero_point_terms": "They are harmonic, from the vibrations of 11 atoms at and around the reacting bonds, with all the others held. Each is for r²SCAN+rVV10's own states, and needn't suit a method whose value is between others.", "warnings": "The optimiser's points go through the program's interface for dynamics, which can warn of a trajectory's energy whenever the search jumps to an unrelated structure. A real change of electronic state at a given structure shows against its single point, and is then listed as a doubt."}, "known_errors": ["This sort of step missed our check against measurements. Against 6 measured barriers to the desorption of H₂ from Si, Ge and diamond, and of HCl and HBr from Ge, with zero-point terms added and the lowest of our mechanisms for each, r²SCAN+rVV10 was off by 0.33 eV on average (15% of their mean size), and too high in 4. On the same structures the error was 0.34 eV (15%) in HSE06-D3(BJ), 0.43 eV (19%) in rev-vdW-DF2, 0.49 eV (21%) in RPBE. Of 8 differences over 0.3 eV between those cases, r²SCAN+rVV10 had the right sign in 8, and was off by 0.63 eV (39%) on average. Most of the references rest on desorption peaks with an assumed prefactor, and are uncertain by about 15%. The largest misses, on diamond, are each for one mechanism. ", "In 94 random steps of this kind, a second search with two to four times the tries found a path more than 0.1 eV lower, or one with no barrier, in 6, where barriers averaged 1.0 eV. Six slower ones hadn't ended, and neither search can find a mechanism that wasn't among its routes.", "On our structures, mostly of non-metals, VASP's single points repeated 133 of r²SCAN+rVV10's barriers to 0.008 eV on average (1% of their mean size), and 159 reaction energies to 0.012 eV (1%). A finer k-mesh moved such values by under 0.01 eV on average (under 1%), and by 0.17 eV at most.", "Energies are electronic ones, extrapolated to no smearing, with no zero-point, thermal or entropy terms and no spin–orbit coupling. They hold for this slab and coverage, and the slab's size wasn't varied for this case."], "doubts": ["Some of these results are doubtful; see the notes after them."], "reacting_bonds": {"where_the_product's_search_began": "the two groups join and leave", "bonds_to_form": ["Cl304–H303"], "bonds_to_break": ["Si28–H303"], "bonds_free_to_break_or_stay": ["Si27–Cl304"]}, "outcome": "No path for this step was found, so the barrier is unknown. One search ended thus: “It reacted in another way first.” The product is the lowest that a separate search with the potential found, relaxed by DFT.", "values": [{"quantity": "barrier", "definition": "No path was found.", "eV": null}, {"quantity": "reaction energy", "definition": "The energy of the products apart less that of the surface before the step. It's negative where the step releases energy. The surface after is the lowest of 3 relaxed forms.", "eV": {"r²SCAN+rVV10": 3.11, "HSE06-D3(BJ)": 3.12, "rev-vdW-DF2": 3.07, "RPBE": 2.55}, "agreement": "The slab's 3 methods with dispersion agree on the sign, and span 0.05 eV, or 2% of r²SCAN+rVV10's value. RPBE, without dispersion, has the same sign as r²SCAN+rVV10.", "zero_point_term_to_add_eV": {"r²SCAN+rVV10": -0.08}}], "states": {"about": "All of these are r²SCAN+rVV10's, unless a key names another method. An atom's number is its place in the cell, and a bonded neighbour is any atom within about 1.3 times the sum of the covalent radii, which at a saddle can be a mere contact. Energies count from the surface before the step, with any arriving gas far away. Stiff vibrations are the harmonic ones above 1300 cm⁻¹, of the atoms around the reacting bonds alone. Bader's charges are left out where their basins were doubtful, and on a slab with covalent bonds between like atoms, where their signs can mislead. Löwdin's are on another scale, and are too positive by the electrons that their orbitals miss, as their mean shows. Atoms' moments are Hirshfeld's. A slab's gap and edges are those of the whole thin slab at its k-points, surface states and underside included, so they aren't the material's own. Those points omit Γ, so they can overstate even the slab's gap, and serve only to compare states. Where a molecule has no bound empty level, its LUMO is a state of its box. The dipole is the whole cell's, and is positive where its positive end is on top.", "in_order": [{"state": "the surface before the step", "is": "a minimum", "energy_eV": 0.0, "lengths_Å": {"Cl304–H303": 3.74, "Si28–H303": 1.5, "Si27–Cl304": 2.09}, "stiff_vibrations_per_cm": [2145, 2162, 2169], "bonded_neighbours_Å": {"Si27": "Cl304 2.09, Si59 2.34, Si3 2.35, Si58 2.36", "Si28": "H303 1.50, Si59 2.34, Si4 2.36, Si60 2.37", "H303": "Si28 1.50", "Cl304": "Si27 2.09"}, "loewdin_charges_e": {"Si27": 0.36, "Si28": 0.14, "H303": -0.05, "Cl304": -0.25, "mean of all atoms": 0.04}, "gap_eV": {"r²SCAN+rVV10": 1.98, "HSE06-D3(BJ)": 2.43}, "band_edges_from_the_vacuum_eV": {"r²SCAN+rVV10": {"highest_filled": -5.42, "lowest_empty": -3.45}, "HSE06-D3(BJ)": {"highest_filled": -5.68, "lowest_empty": -3.25}}, "dipole_e_Å": 0.36}, {"state": "the surface after the step", "is": "a minimum", "stiff_vibrations_per_cm": [2159, 2166], "bonded_neighbours_Å": {"Si27": "Si59 2.33, Si3 2.34, Si58 2.35", "Si28": "Si59 2.33, Si4 2.34, Si60 2.35"}, "loewdin_charges_e": {"Si27": 0.01, "Si28": 0.01, "mean of all atoms": 0.04}, "moments_muB": {"cell": 2.0, "Si27": 0.59, "Si28": 0.59}, "gap_eV": {"r²SCAN+rVV10": 1.12, "HSE06-D3(BJ)": 1.45}, "band_edges_from_the_vacuum_eV": {"r²SCAN+rVV10": {"highest_filled": -5.06, "lowest_empty": -3.95}, "HSE06-D3(BJ)": {"highest_filled": -5.25, "lowest_empty": -3.8}}, "dipole_e_Å": 0.43}, {"state": "the leaving gas", "is": "a molecule of HCl", "lengths_Å": {"Cl304–H303": 1.28}, "stiff_vibrations_per_cm": [2976], "bonded_neighbours_Å": {"H303": "Cl304 1.28", "Cl304": "H303 1.28"}, "loewdin_charges_e": {"H303": 0.28, "Cl304": -0.19, "mean of all atoms": 0.05}, "homo_lumo_gap_eV": {"r²SCAN+rVV10": 7.77, "HSE06-D3(BJ)": 8.29}}]}, "structures": {"about": "Positions in Å of the reacting groups and the atoms that hold them, with the vacuum along +z. The slab is periodic in its plane, so two bonded atoms may be printed a cell apart. The minima and saddles are r²SCAN+rVV10's.", "the surface before the step": "Si3 8.41 15.46 14.99; Si4 10.82 15.40 15.00; Si27 7.76 13.58 13.75; Si28 11.46 13.49 13.78; Si58 5.76 13.49 12.49; Si59 9.61 13.38 12.33; Si60 13.45 13.48 12.50; H303 11.45 12.27 14.65; Cl304 7.75 11.99 15.11", "the surface after the step": "Si3 8.41 15.39 15.01; Si4 10.81 15.39 15.01; Si27 7.76 13.53 13.74; Si28 11.46 13.53 13.74; Si58 5.76 13.47 12.50; Si59 9.61 13.37 12.34; Si60 13.46 13.47 12.50"}, "notes_on_the_results": {"doubts": ["The program warned of the electronic state or energy of the surface after the step (changed order)."]}, "run_times": ["relaxations with the learned potential PET-MAD and D3(BJ) (304 atoms): 43 s on 8 vCPUs (AMD EPYC).", "search for the step's paths with the learned potential PET-MAD and D3(BJ), 2 runs (304 atoms): 4,797 to 16,680 s each on 16 vCPUs (AMD EPYC).", "r²SCAN+rVV10 relaxation in our DFT code, with the learned potential PET-MAD choosing the steps, 5 runs (302 to 304 atoms): 112 to 1,051 s each on 16 vCPUs (AMD EPYC).", "a run of our DFT code that needed more memory, 8 runs (302 to 304 atoms): 189 to 1,464 s each on 16 vCPUs (AMD EPYC, Intel Xeon).", "r²SCAN+rVV10 single point in our DFT code, with a search for lower electronic states, 5 runs (302 to 304 atoms): 149 to 679 s each on 32 vCPUs (AMD EPYC).", "r²SCAN+rVV10 search for saddles and their ends in our DFT code, with the learned potential PET-MAD choosing the steps, 2 runs (304 atoms): 3,635 to 16,263 s each on 16 vCPUs (AMD EPYC).", "search for the lowest product with the learned potential PET-MAD and D3(BJ) (304 atoms): 257 s on 16 vCPUs (Intel Xeon).", "r²SCAN+rVV10 relaxation in our DFT code, with the learned potential PET-MAD choosing the steps (302 atoms): 1,150 s on 32 vCPUs (AMD EPYC).", "r²SCAN+rVV10 single point in our DFT code, with a search for lower electronic states, 2 runs (302 atoms): 684 to 1,040 s each on 16 vCPUs (AMD EPYC).", "r²SCAN+rVV10 relaxation of a molecule in our DFT code, with the learned potential PET-MAD choosing the steps (2 atoms): 14 s on 8 vCPUs (AMD EPYC).", "r²SCAN+rVV10 single point of a molecule in our DFT code, with a search for lower electronic states (2 atoms): 18 s on 8 vCPUs (AMD EPYC).", "rev-vdW-DF2 single point of a molecule in our DFT code, with a search for lower electronic states (2 atoms): 17 s on 8 vCPUs (AMD EPYC).", "RPBE single point of a molecule in our DFT code, with a search for lower electronic states (2 atoms): 10 s on 8 vCPUs (AMD EPYC).", "HSE06-D3(BJ) single point of a molecule in our DFT code, with a search for lower electronic states (2 atoms): 16 s on 8 vCPUs (AMD EPYC).", "rev-vdW-DF2 single point in our DFT code, with a search for lower electronic states (304 atoms): 149 s on 32 vCPUs (AMD EPYC).", "RPBE single point in our DFT code, with a search for lower electronic states, 2 runs (302 to 304 atoms): 237 to 581 s each on 16 vCPUs (AMD EPYC).", "HSE06-D3(BJ) single point in our DFT code, with a search for lower electronic states, 2 runs (302 to 304 atoms): 40 to 42 s each on one H200.", "rev-vdW-DF2 single point in our DFT code, with a search for lower electronic states (302 atoms): 849 s on 16 vCPUs (AMD EPYC).", "r²SCAN+rVV10 force constants by finite differences in our DFT code (302 atoms): 2,557 s on 32 vCPUs (AMD EPYC).", "r²SCAN+rVV10 force constants by finite differences in our DFT code (2 atoms): 33 s on 8 vCPUs (AMD EPYC).", "r²SCAN+rVV10 force constants by finite differences in our DFT code (304 atoms): 2,863 s on 16 vCPUs (AMD EPYC)."]}